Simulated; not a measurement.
{"formula": "ScSiSe3", "space_group": "R-3", "property": "point defect", "of": {"defect": "I on Se's site"}, "method": {"name": "DD-RSH-CAM supercell at one k-point, with the atoms held where r²SCAN+rVV10 left them after a search in PBEsol, and corrected for its size", "program": "VASP 6.6.1, with our DFT code for the band gap and the permittivities, and pydefect 0.10.1 for the correction", "known_error": "Seventeen donors' levels were 0.19 eV from measured ones on average, but the six deeper than 0.1 eV were 0.4 off and the worst 1.7."}, "notes": ["Charges from +1 to −1 were calculated, in a supercell of 50 atoms whose images lie 10.0 Å apart. There, at one mean-value k-point, away from Γ, VASP relaxed ten defect structures with PBEsol, and then, with r²SCAN+rVV10, the best at each charge that the defect held. A relaxation stops, often at its first step in the second functional, once it is predicted to gain under 4 meV more in the first or 8 meV in the second, and that gain is counted. One that runs out of steps may have up to 50 meV left. The size correction (after Kumagai and Oba) uses a static permittivity of 5.7 to 14.7 by axis.", "Only the nearest neighbours are listed, so longer bonds may be left out.", "A shallow level's depth isn't the hybrid's own, since the model takes its mass and permittivity from the study in r²SCAN.", "The remaining notes are on the crystal's structure and ground state.", "The gap in r²SCAN+rVV10 is typically 20 to 30% too narrow, by our tests."], "caution": "Some of these results are doubtful; see the notes after them.", "values": {"host_band_gap_eV": 2.37, "stable_charges": [1, 0], "transition_levels": [{"charges": "+1/0", "above_valence_band_eV": 2.26, "below_conduction_band_eV": 0.11, "kind": "shallow donor"}]}, "structure": {"cell": {"a": 6.492, "c": 19.977}, "sites": [["Sc", "6c", 0, 0, 0.1664], ["Si", "6c", 0, 0, 0.4437], ["Se", "18f", -0.0004, 0.34, 0.5857]], "relaxed_in": "r²SCAN+rVV10", "starting_structure": "a guess, made by putting other elements into another crystal's structure, and relaxing or resizing it with learned potentials"}, "ground_state": {"method": "r²SCAN+rVV10", "program": "our DFT code", "energy_above_hull_meV_per_atom": 0, "magnetic_order": "none"}, "notes_on_the_results": {"notes": ["VASP then ran DD-RSH-CAM on two of the defect's structures and on the perfect cell, with the atoms held. Those are the states that were stable in r²SCAN or might become so, and the hybrid hasn't tested any other charge. The valence-band top is the perfect cell's highest level, moved by r²SCAN's step from its k-point to the true top, and the gap of 2.4 eV is DD-RSH-CAM's by our DFT code. DD-RSH-CAM's share of exact exchange falls from 100% at short range to 14% at long range, which is the inverse of the crystal's electronic permittivity, and is half way between at 0.4 Å.", "As the Fermi level rises through the gap, the defect's charge goes from +1 to 0. (+1/0) is shallow: no deeper state of its electron was found, and a hydrogen-like model with a calculated band mass of 0.92 free-electron masses binds it by roughly 0.11 eV. No negative state was found to be stable in the gap.", "Counting from the valence-band top, the study from r²SCAN+rVV10's energies, in HSE06's gap of 2.0 eV, has (+1/0) shallow, about 0.11 eV from the conduction-band bottom by a hydrogen-like model.", "At a charge of +1, it has 1 Si at 2.58 Å and 2 Sc at 3.05 Å, where Se had 1 Si at 2.29 Å and 2 Sc at 2.74 Å.", "In DD-RSH-CAM some of the charge is in a band at a charge of 0, so that state is left out.", "At a charge of −1 the extra electrons spread widely from each of the search's usual starting structures that settled in PBEsol, whose conduction band lies too low. So four distorted starting structures were relaxed again at a k-point where that band lies 0.08 eV higher. None gave a settled structure with those electrons localised in the gap. A DX centre isn't ruled out.", "These further numbers aren't settled. A state at a charge of 0 isn't counted, since some of the charge is in a band. If it is counted, then by DD-RSH-CAM's own states, at +1 and 0, (+1/0) lies 0.09 eV below the conduction-band bottom. The energy of so spread an electron depends on the cell. At its one k-point, the perfect crystal's lowest empty level lies 0.35 eV above the conduction-band bottom, and the electron gains up to 0.24 eV by exchange with itself."]}, "run_times": {"this_property": ["Our DFT code, r²SCAN DFPT permittivity and Born charges with their ground state (10 atoms, 81 k-points, further k-points of its own for the field's response): 30 s on 16 vCPUs (AMD EPYC).", "Our DFT code, RPA@r²SCAN dielectric matrix at one q-point with its ground state (10 atoms, 4 k-points, 1,014 empty bands, 150 eV screening cutoff): 18 s on 16 vCPUs (AMD EPYC).", "Our DFT code, DD-RSH-CAM single point (10 atoms, 81 k-points): 68 min on 16 vCPUs (AMD EPYC).", "Our DFT code, DD-RSH-CAM's screened stand-in single point with band energies (10 atoms, 81 k-points, bands at 3 k-points): 58 min on 16 vCPUs (AMD EPYC).", "Our DFT code, r²SCAN single point, 2 runs (10 atoms): 7 s (50 k-points) and 13 s (196 k-points) on 4 vCPUs (AMD EPYC).", "Our DFT code, r²SCAN single point with band energies, 4 runs (10 atoms): from 7 s (98 k-points, bands at 4 k-points) to 16 s (50 k-points, bands at 65 k-points) on 4 vCPUs (AMD EPYC), summing to 48 s.", "Our DFT code, HSE06 single point with band energies (10 atoms, 81 k-points, bands at 3 k-points): 13 min on 16 vCPUs (AMD EPYC).", "Our DFT code, r²SCAN DFPT Γ-point phonons, permittivity and Born charges with their ground state (10 atoms, 81 k-points, further k-points of its own for the field's response): 57 s on 16 vCPUs (AMD EPYC).", "pydefect, finite-size charge corrections, 10 runs: 2 to 4 s each on 4 vCPUs, summing to 28 s.", "Its runs, timed or not, include those on the perfect crystal, and the semilocal search for the defect's structures."]}}